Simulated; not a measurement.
{"formula": "CaTaO2N", "space_group": "P2_1/c", "property": "lattice thermal conductivity", "of": {"temperature_K": 300}, "method": {"name": "harmonic phonons by finite displacements in r²SCAN", "program": "Our DFT code for the forces and phonopy 4.13 for the interpolation, with our own scripts for the force constants and sums", "known_error": "In our tests of r²SCAN, 11 of 136 crystals with a measured structure had an imaginary mode, and in 7 crystals whose lowest mode was at 20i to 73i cm⁻¹, VASP's lay within 9 cm⁻¹ of it."}, "notes": ["The values leave out spin–orbit coupling.", "The remaining notes are on the crystal's structure and ground state.", "The gap in r²SCAN is typically 20 to 30% too narrow, by our tests."], "caution": "Some of these results are doubtful; see the notes after them.", "values": {"conductivity_W_per_m_K": null}, "structure": {"cell": {"a": 5.529, "b": 5.638, "c": 9.563, "beta": 125.09}, "sites": [["Ca", "4e", 0.2336, 0.0406, 0.7465], ["Ta", "2a", 0, 0, 0], ["Ta", "2d", 0.5, 0, 0.5], ["O", "4e", 0.236, 0.7146, 0.4501], ["O", "4e", 0.34, 0.0224, 0.2503], ["N", "4e", 0.1708, 0.2159, 0.4559]], "relaxed_in": "r²SCAN", "starting_structure": "a calculated one from the Alexandria database"}, "ground_state": {"method": "r²SCAN", "program": "our DFT code", "energy_above_hull_meV_per_atom": 51, "magnetic_order": "none"}, "notes_on_the_results": {"notes": ["No conductivity was calculated, since the Boltzmann equation needs every phonon to be real.", "There are imaginary modes at 4 of the 8 wavevectors that were calculated. The lowest calculated mode is 165i cm⁻¹ at Γ. It has 43% of its kinetic energy on Ta, 34% on O and 21% on N. N moves furthest. So the crystal would distort at 0 K, unless zero-point motion prevents it. Heat can make such a structure stable, which harmonic phonons can't show.", "The remaining notes are on the crystal's structure and ground state.", "Another structure of this formula, one from the Materials Project in space group Pmc2_1, lies 50 meV per atom below the crystal."]}, "run_times": {"this_property": ["Our DFT code, r²SCAN single point, 145 runs: from 7 s (20 atoms, 128 k-points) to 84 s (40 atoms, 64 k-points) on 16 vCPUs, summing to 1.7 h.", "Our DFT code, r²SCAN DFPT permittivity and Born charges with their ground state (20 atoms, 72 k-points, further k-points of its own for the field's response): 99 s on 16 vCPUs (Intel Xeon).", "phonopy, phonon spectrum and thermal properties from given force constants (20 atoms): 5 s on 4 vCPUs (AMD EPYC).", "phonopy, phonon density of states from given force constants (20 atoms): 2 s on 4 vCPUs (AMD EPYC).", "Together these used 27 vCPU-hours."]}}